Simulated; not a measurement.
{"material": "NbGe₂ on diamond(110)", "family": "contacts to diamond", "design": {"semiconductor": "diamond", "face": "(110)", "contact": "NbGe2", "termination": null}, "name": "NbGe₂ on diamond(110)", "semiconductor": "diamond", "semiconductor_face": "(110)", "contact": "NbGe2", "contact_structure": "CrSi₂ type", "contact_space_group": "P6_222", "spin": "none, so any magnetic order is left out", "terminating_element": null, "segregated_element": null, "method": "Periodic cells of alternating semiconductor and contact, each with two interfaces and its own orientation of the contact, which takes the strain. The learned potential PET-MAD chose each cell's endings and arrangement. Our DFT code then relaxed all but the semiconductor's middle in r²SCAN (PAW, 480 eV). A barrier joins r²SCAN's Fermi level to the bulk's HSE06 band edges through the electrostatic potential in that middle, with spin–orbit coupling in the valence edge. It and the interface energy are means of the cell's two interfaces. The interface energy is against the bulk semiconductor and the strained contact, whose strain energy is the learned potential's, at the chemical potentials given, which are in the middle of any range that is left free, and against the pure element for any added atoms. That with no reservoir has each cell at the potentials that favour it least, of those that the two crystals allow. A relaxation has settled once its forces are under 0.12 eV/Å and the next step promises under 0.03 eV, or once they are under 0.35 eV/Å and two steps have gained under 0.03 eV.", "check_against_measurements": {"summary": "This method failed its comparison with measurements on such contacts. Against published hole barriers of 38 contacts on bare or terminated diamond, it was 0.62 eV off (root mean square), and 0.31 eV too high on average. The difference between two contacts or terminations was 0.66 eV off, which ties with the 0.67 eV of predicting none. Compounds and interface energies are unchecked. That comparison came before terminated faces were made to keep their order, and a rerun of most of those cases was no better. The calculated gap is 5.30 eV, against a measured 5.47 (as quoted by Baumann and Nemanich, Journal of Applied Physics 83, 2072, 1998). So these values are this method's, and aren't known to be a real contact's.", "properties": {}}, "notes": ["with one cell, the barrier is that of the arrangement found, and another search could give a different one", "every interface is clean and at 0 K; the search lets the outer 3 to 4 Å of each crystal mix, which for a reactive metal can take up most or all of the contact, as that may be only 11 Å thick", "the search is short and can miss the lowest arrangement, and the barriers have no image lowering or band bending", "the k-mesh is shifted to leave out the zone's centre, so states at a band's very edge aren't sampled; a negative barrier means that the Fermi level lies in the band, and its size is rough", "VASP supplied the band edges' small steps from the k-mesh to the true extrema, and the spin–orbit shift"], "electron_barrier_eV": 4.3, "hole_barrier_eV": 1.0, "hse06_band_gap_eV": 5.3, "interface_energy_J_per_m2": 3.75, "interface_energy_with_no_reservoir_J_per_m2": 4.2, "values_are": "means over the cells", "cells_without_a_result": 0, "barrier_standard_error_eV": 0.14, "barrier_standard_error_is": "from the 0.14 eV by which such a contact's cells usually scatter", "chemical_potentials_against_the_elements_eV": {"C": 0.0, "Nb": -0.49, "Ge": -0.25}, "cells": [{"contact_face": "(10-10)", "contact_strains_percent": [5.1, 1.1], "area_angstrom2": 35.9, "formula": "C96Ge18Nb13", "electron_barrier_eV": 4.3, "hole_barrier_eV": 1.0, "interface_energy_J_per_m2": 3.75, "rough_electron_barriers_at_the_semiconductors_upper_and_lower_faces_from_the_field_in_its_middle_eV": [4.36, 4.24], "k_mesh": [6, 4, 1], "largest_force_eV_per_angstrom": 0.282, "relaxation_settled": true, "thickest_mixed_layer_angstrom": 0.0, "contact_atoms": 31, "contact_atoms_over_3.6_angstrom_from_the_semiconductors": 19, "structure_from_the_learned_potential": {"lattice_angstrom": [[5.035, 0.0, 0.0], [0.0, 7.121, 0.0], [-1.172, -1.634, 30.457]], "species": ["Ge", "Ge", "Nb", "Ge", "Ge", "Nb", "Ge", "Nb", "Nb", "C", "C", "C", "C", "C", "C", "C", "C", "C", "C", "C", "C", "C", "C", "C", "C", "C", "C", "C", "C", "C", "C", "C", "C", "C", "C", "C", "C", "C", "C", "C", "C", "C", "C", "C", "C", "C", "C", "C", "C", "C", "C", "C", "C", "C", "C", "C", "C", "C", "C", "C", "C", "C", "C", "C", "C", "C", "C", "C", "C", "C", "C", "C", "C", "C", "C", "C", "C", "C", "C", "C", "C", "C", "C", "C", "C", "C", "C", "C", "C", "C", "C", "C", "C", "C", "C", "C", "C", "C", "C", "C", "C", "C", "C", "C", "C", "Nb", "Nb", "Nb", "Ge", "Ge", "Ge", "Nb", "Ge", "Ge", "Ge", "Nb", "Nb", "Ge", "Ge", "Ge", "Nb", "Ge", "Ge", "Ge", "Nb", "Nb", "Ge"], "cartesian_positions_angstrom": [[3.832, 5.725, -11.706], [1.415, 3.251, -11.562], [0.092, 0.945, -11.018], [1.361, 5.646, -10.44], [3.844, 3.355, -10.152], [3.778, 5.713, -8.881], [3.552, 1.222, -8.833], [1.358, 3.479, -8.642], [1.186, 0.103, -8.481], [3.795, 1.911, -6.962], [1.259, 5.277, -6.941], [2.518, 6.149, -6.922], [1.276, 1.838, -6.923], [5.03, 6.15, -6.909], [0.045, 2.694, -6.904], [2.512, 2.704, -6.877], [3.777, 5.325, -6.842], [3.786, 0.898, -5.721], [2.531, 0.015, -5.696], [1.266, 0.876, -5.688], [-0.001, 0.01, -5.695], [0.009, 3.569, -5.656], [1.259, 4.439, -5.651], [3.78, 4.424, -5.65], [2.515, 3.573, -5.64], [-0.005, 6.238, -4.408], [2.524, 6.237, -4.411], [0.001, 2.668, -4.402], [3.778, 1.778, -4.417], [1.26, 1.776, -4.404], [1.26, 5.354, -4.407], [3.779, 5.341, -4.401], [2.518, 2.666, -4.396], [0.0, 0.0, -3.147], [3.777, 4.451, -3.147], [0.0, 3.561, -3.147], [3.777, 0.89, -3.147], [2.518, 0.0, -3.147], [1.259, 4.451, -3.147], [2.518, 3.561, -3.147], [1.259, 0.89, -3.147], [1.259, 1.78, -1.888], [0.0, 6.231, -1.888], [1.259, 5.341, -1.888], [0.0, 2.67, -1.888], [3.777, 1.78, -1.888], [2.518, 6.231, -1.888], [3.777, 5.341, -1.888], [2.518, 2.67, -1.888], [2.518, 3.561, -0.629], [1.259, 0.89, -0.629], [2.518, 0.0, -0.629], [1.259, 4.451, -0.629], [0.0, 3.561, -0.629], [3.777, 0.89, -0.629], [0.0, 0.0, -0.629], [3.777, 4.451, -0.629], [3.777, 5.341, 0.629], [2.518, 2.67, 0.629], [3.777, 1.78, 0.629], [2.518, 6.231, 0.629], [1.259, 5.341, 0.629], [0.0, 2.67, 0.629], [1.259, 1.78, 0.629], [0.0, 6.231, 0.629], [0.0, 0.0, 1.888], [3.777, 4.451, 1.888], [0.0, 3.561, 1.888], [3.777, 0.89, 1.888], [2.518, 0.0, 1.888], [1.259, 4.451, 1.888], [2.518, 3.561, 1.888], [1.259, 0.89, 1.888], [1.259, 1.78, 3.147], [0.0, 6.231, 3.147], [1.259, 5.341, 3.147], [0.0, 2.67, 3.147], [3.777, 1.78, 3.147], [2.518, 6.231, 3.147], [3.777, 5.341, 3.147], [2.518, 2.67, 3.147], [5.031, 3.566, 4.397], [1.252, 0.889, 4.396], [3.767, 0.886, 4.396], [5.03, 7.118, 4.403], [2.509, 3.564, 4.413], [2.512, -0.003, 4.399], [1.254, 4.454, 4.412], [3.773, 4.454, 4.413], [3.766, 1.804, 5.653], [5.026, 2.642, 5.654], [2.511, 2.668, 5.667], [1.254, 1.787, 5.668], [2.507, 6.213, 5.674], [3.769, 5.35, 5.686], [5.028, 6.238, 5.69], [1.251, 5.354, 5.707], [5.029, 3.575, 6.83], [2.514, 0.054, 6.873], [3.748, 0.889, 6.878], [5.027, 0.08, 6.9], [1.24, 4.367, 6.908], [1.268, 0.883, 6.916], [3.784, 4.415, 6.956], [2.503, 3.543, 6.965], [3.786, 6.354, 8.491], [2.509, 1.819, 8.648], [0.203, 4.017, 8.861], [1.309, 6.448, 9.596], [5.009, 1.524, 9.911], [2.712, 4.117, 10.175], [3.96, 6.383, 11.191], [2.668, 1.708, 11.651], [0.219, 3.99, 11.715], [1.424, 6.424, 12.344], [2.7, 4.055, 13.096], [0.141, 1.651, 13.105], [3.94, 6.408, 13.942], [0.151, 4.025, 14.536], [2.701, 1.669, 14.534], [1.419, 6.422, 15.272], [2.713, 4.023, 15.916], [0.133, 1.668, 15.94], [3.944, 6.423, 16.634], [0.156, 4.021, 17.356], [2.679, 1.672, 17.392], [1.417, 6.415, 18.17]]}, "structure_relaxed_in_r2scan": {"lattice_angstrom": [[5.035, 0.0, 0.0], [0.0, 7.121, 0.0], [-1.12, -1.591, 30.428]], "species": ["Ge", "Ge", "Nb", "Ge", "Ge", "Nb", "Ge", "Nb", "Nb", "C", "C", "C", "C", "C", "C", "C", "C", "C", "C", "C", "C", "C", "C", "C", "C", "C", "C", "C", "C", "C", "C", "C", "C", "C", "C", "C", "C", "C", "C", "C", "C", "C", "C", "C", "C", "C", "C", "C", "C", "C", "C", "C", "C", "C", "C", "C", "C", "C", "C", "C", "C", "C", "C", "C", "C", "C", "C", "C", "C", "C", "C", "C", "C", "C", "C", "C", "C", "C", "C", "C", "C", "C", "C", "C", "C", "C", "C", "C", "C", "C", "C", "C", "C", "C", "C", "C", "C", "C", "C", "C", "C", "C", "C", "C", "C", "Nb", "Nb", "Nb", "Ge", "Ge", "Ge", "Nb", "Ge", "Ge", "Ge", "Nb", "Nb", "Ge", "Ge", "Ge", "Nb", "Ge", "Ge", "Ge", "Nb", "Nb", "Ge"], "cartesian_positions_angstrom": [[3.864, 5.695, -11.7], [1.421, 3.268, -11.548], [0.164, 0.902, -11.044], [1.414, 5.628, -10.4], [3.848, 3.432, -10.178], [3.794, 5.791, -8.864], [3.585, 1.292, -8.879], [1.345, 3.323, -8.684], [1.214, 0.103, -8.455], [3.787, 1.913, -6.96], [1.257, 5.279, -6.906], [2.509, 6.15, -6.906], [1.258, 1.852, -6.931], [5.037, 6.157, -6.895], [0.027, 2.693, -6.861], [2.502, 2.698, -6.854], [3.771, 5.328, -6.846], [3.777, 0.898, -5.716], [2.52, 0.014, -5.708], [1.26, 0.882, -5.678], [-0.002, 0.015, -5.702], [0.007, 3.577, -5.646], [1.257, 4.442, -5.641], [3.775, 4.434, -5.651], [2.509, 3.574, -5.64], [-0.002, 6.242, -4.41], [2.523, 6.241, -4.412], [-0.0, 2.665, -4.401], [3.778, 1.778, -4.418], [1.26, 1.783, -4.408], [1.26, 5.355, -4.404], [3.778, 5.348, -4.402], [2.52, 2.666, -4.399], [0.0, 0.0, -3.147], [3.777, 4.451, -3.147], [0.0, 3.561, -3.147], [3.777, 0.89, -3.147], [2.518, 0.0, -3.147], [1.259, 4.451, -3.147], [2.518, 3.561, -3.147], [1.259, 0.89, -3.147], [1.259, 1.78, -1.888], [0.0, 6.231, -1.888], [1.259, 5.341, -1.888], [0.0, 2.67, -1.888], [3.777, 1.78, -1.888], [2.518, 6.231, -1.888], [3.777, 5.341, -1.888], [2.518, 2.67, -1.888], [2.518, 3.561, -0.629], [1.259, 0.89, -0.629], [2.518, 0.0, -0.629], [1.259, 4.451, -0.629], [0.0, 3.561, -0.629], [3.777, 0.89, -0.629], [0.0, 0.0, -0.629], [3.777, 4.451, -0.629], [3.777, 5.341, 0.629], [2.518, 2.67, 0.629], [3.777, 1.78, 0.629], [2.518, 6.231, 0.629], [1.259, 5.341, 0.629], [0.0, 2.67, 0.629], [1.259, 1.78, 0.629], [0.0, 6.231, 0.629], [0.0, 0.0, 1.888], [3.777, 4.451, 1.888], [0.0, 3.561, 1.888], [3.777, 0.89, 1.888], [2.518, 0.0, 1.888], [1.259, 4.451, 1.888], [2.518, 3.561, 1.888], [1.259, 0.89, 1.888], [1.259, 1.78, 3.147], [0.0, 6.231, 3.147], [1.259, 5.341, 3.147], [0.0, 2.67, 3.147], [3.777, 1.78, 3.147], [2.518, 6.231, 3.147], [3.777, 5.341, 3.147], [2.518, 2.67, 3.147], [5.034, 3.563, 4.395], [1.262, 0.888, 4.408], [3.778, 0.894, 4.412], [5.037, 7.126, 4.404], [2.516, 3.577, 4.407], [2.523, 0.007, 4.399], [1.253, 4.457, 4.409], [3.781, 4.455, 4.417], [3.768, 1.817, 5.662], [5.027, 2.654, 5.664], [2.509, 2.685, 5.675], [1.262, 1.802, 5.665], [2.517, 6.204, 5.665], [3.779, 5.35, 5.689], [5.039, 6.23, 5.679], [1.262, 5.354, 5.693], [5.024, 3.577, 6.815], [2.522, 0.071, 6.822], [3.756, 0.874, 6.871], [5.046, 0.075, 6.88], [1.24, 4.386, 6.847], [1.281, 0.88, 6.894], [3.778, 4.422, 6.962], [2.503, 3.559, 6.969], [3.818, 6.335, 8.491], [2.536, 1.77, 8.693], [0.381, 4.043, 8.813], [1.418, 6.463, 9.649], [5.12, 1.596, 9.985], [2.829, 4.09, 10.163], [4.038, 6.428, 11.161], [2.696, 1.753, 11.622], [0.317, 4.024, 11.69], [1.515, 6.45, 12.358], [2.787, 4.109, 13.062], [0.237, 1.668, 13.038], [4.03, 6.45, 13.92], [0.244, 4.064, 14.494], [2.779, 1.71, 14.499], [1.517, 6.442, 15.266], [2.798, 4.056, 15.906], [0.231, 1.696, 15.921], [4.032, 6.453, 16.621], [0.237, 4.054, 17.339], [2.784, 1.705, 17.394], [1.522, 6.444, 18.148]]}}], "notes_on_the_results": {"notes": ["the search could add or remove atoms at the chemical potentials given, as if from a reservoir, and the interface energy includes what that gained; had the two crystals been their only source, with pure elements left over, the same cells would give 4.20 J/m², or less if those elements reacted in turn"]}, "run_times": ["structure search with the learned potential PET-MAD (127 atoms): 569 s on 16 vCPUs (Intel Xeon).", "r²SCAN relaxation in our DFT code (127 atoms): 291 s on 16 vCPUs (AMD EPYC).", "r²SCAN single point in our DFT code (127 atoms): 357 s on 16 vCPUs (Intel Xeon)."]}